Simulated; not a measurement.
{"formula": "Mg3FeCl8", "space_group": "C2/m", "property": "band gap", "method": {"name": "HSE06, without phonons or spin–orbit coupling", "program": "dft", "known_error": "In our tests on 44 magnetic insulators of 3d metals, HSE06 missed the measured gap, mostly an edge of absorption, by 0.7 eV on average, and was usually too wide."}, "notes": ["Whether the gap is direct is judged in the zone of the magnetic cell, which is twice as large as the crystal's primitive cell and folds its bands.", "Excitations within a partly filled d shell can absorb light far below this gap.", "The remaining notes are on the crystal's structure and ground state.", "r²SCAN+U+rVV10 can choose the wrong magnetic order, or give one to a crystal that really has none."], "structure": {"cell": {"a": 12.556, "b": 7.206, "c": 7.174, "beta": 125.55}, "sites": [["Mg", "2a", 0, 0, 0], ["Mg", "4e", 0.25, 0.25, 0], ["Fe", "2b", 0, 0.5, 0], ["Cl", "4i", 0.2437, 0, 0.2343], ["Cl", "4i", 0.2546, 0, 0.7656], ["Cl", "8j", 0.0049, 0.2519, 0.7645]], "relaxed_in": "r²SCAN+U+rVV10 (U = 2.5 eV on Fe)", "starting_structure": "a guess, made by putting other elements into another crystal's structure, and relaxing or resizing it with learned potentials"}, "values": {"band_gap_eV": 3.9, "gap_type": "direct", "least_direct_gap_eV": 3.9, "sizes_of_the_largest_moments_within_atomic_spheres_μB": {"Fe": 3.62}}, "ground_state": {"method": "r²SCAN+U+rVV10", "program": "dft", "energy_above_hull_meV_per_atom": 1, "band_gap_eV": 3.26, "magnetic_order": "antiferromagnetic"}, "notes_on_the_results": {"notes": ["The remaining notes are on the crystal's structure and ground state.", "The crystal's structure is within 0.1 Å of space group R-3m.", "The spins lie 7.2 Å or more apart and hardly couple, so they would be paramagnetic at all but the lowest temperatures."]}, "run_times": {"this_property": ["HSE06 single point with band energies (24 atoms, 12 k-points, bands at 7 k-points, spin-polarised): 3.5 min on 16 vCPUs (Intel Xeon)."]}}